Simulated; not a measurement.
{"formula": "Sc3Ni2Ga9", "space_group": "Immm", "property": "relaxed structure and formation energy", "method": {"name": "r²SCAN", "program": "dft", "known_error": "On alloys and other crystals with few anions or none in our tests, it missed measured formation enthalpies by 0.05 eV per atom and volumes by 1.5% on average. Its competing phases and elements may have used any of our builds. Put on one zero, their energies agreed within 0.13 meV per atom in nine of ten, but about one magnetic run in fifty ended in another state."}, "notes": ["The hull is built from a list of measured and predicted phases of these elements, in the same method. Most of those were relaxed by a learned potential and then loosely by DFT, which in a few left the potential's cell as it was.", "In our tests the cohesive energies of 22 transition metals missed by 0.4 eV per atom on average, and a compound carries its elements' errors in proportion.", "The states at the Fermi level are averaged over about 0.1 eV.", "A label such as Sc1 counts that element's sites, in the structure's order.", "The formation energy is relative to hcp Sc (ferromagnetic in r²SCAN, unlike the real metal; the moments lower that metal by about 40 meV per Sc atom), ferromagnetic fcc Ni and α-Ga.", "Our list of phases has no other structure of this formula, so none was compared."], "values": {"formation_energy_eV_per_atom": -0.541, "energy_above_hull_meV_per_atom": 29, "cohesive_energy_eV_per_atom": 3.89, "band_gap_eV": 0.0, "states_at_fermi_level_per_eV_per_atom": 0.34, "unenhanced_sommerfeld_coefficient_mJ_per_K2_per_mol_of_atoms": 0.81, "density_g_per_cm3": 6.54, "volume_Å3_per_atom": 15.96, "magnetic_order": "none", "dimensions_of_bonding": 3, "is_polar": false, "nearest_neighbours_Å": {"Ni–Ga": 2.43, "Ga–Ga": 2.46, "Sc–Ni": 2.91, "Sc–Ga": 2.94}, "neighbours": {"Sc1": "12 Ga (8 at 2.97 and 4 at 3.12 Å), 4 Ni at 3.47 Å and 2 Sc at 3.69 Å", "Sc2": "2 Ni at 2.91 Å, 14 Ga (10 at 2.94 to 2.99 and 4 at 3.49 to 3.58 Å) and 1 Sc at 3.69 Å", "Ni": "8 Ga (2 at 2.43, 4 at 2.50 and 2 at 2.79 Å) and 2 Sc at 2.91 Å", "Ga1": "4 Ga at 2.55 Å, 4 Ni at 2.79 Å and 4 Sc at 2.94 Å [distorted cuboctahedron]", "Ga2": "2 Ni at 2.50 Å, 4 Ga (2 at 2.52, 1 at 2.55 and 1 at 2.64 Å) and 4 Sc (2 at 2.94, 1 at 3.12 and 1 at 3.49 Å) [1 more Ga at 3.02 Å]", "Ga3": "1 Ni at 2.43 Å, 4 Ga (1 at 2.46, 2 at 2.52 and 1 at 2.64 Å) and 4 Sc (2 at 2.97 and 2 at 2.99 Å)"}, "shortest_distances_of_other_pairs_Å": {"Ni–Ni": 3.91}, "lowest_mixture_of_other_formulas": [{"formula": "ScNiGa5", "space_group": "P4/mmm", "share_of_atoms": 0.536, "formation_energy_eV_per_atom": -0.466, "structure_is_from": "the Materials Project"}, {"formula": "Sc3NiGa5", "space_group": "P-62m", "share_of_atoms": 0.413, "formation_energy_eV_per_atom": -0.721, "structure_is_by_analogy": true}, {"formula": "Ni2Ga3", "space_group": "P-3m1", "share_of_atoms": 0.051, "formation_energy_eV_per_atom": -0.426, "structure_is_from": "the Materials Project"}], "energy_above_that_mixture_meV_per_atom": 29}, "structure": {"cell": {"a": 3.989, "b": 9.581, "c": 11.695}, "sites": [["Sc", "2a", 0, 0, 0], ["Sc", "4i", 0, 0, 0.3152], ["Ni", "4h", 0, 0.2041, 0.5], ["Ga", "2d", 0.5, 0, 0.5], ["Ga", "8l", 0, 0.2851, 0.1292], ["Ga", "8l", 0, 0.3718, 0.3439]], "relaxed_in": "r²SCAN", "before_relaxation": {"source": "a calculated one from the Alexandria database", "space_group": "Immm", "cell": {"a": 4.036, "b": 9.686, "c": 11.77}, "sites": [["Sc", "2a", 0, 0, 0], ["Sc", "4i", 0, 0, 0.3134], ["Ni", "4h", 0, 0.1981, 0.5], ["Ga", "2d", 0.5, 0, 0.5], ["Ga", "8l", 0, 0.2858, 0.1313], ["Ga", "8l", 0, 0.3718, 0.3463]]}}, "notes_on_the_results": {"notes": ["DFT reaches this structure both by itself and after a learned potential has taken the relaxation's first steps. No distortion of lower symmetry was looked for, except any that an order of spins or orbitals brings, so the crystal may be unstable against one.", "The relaxed crystal is itself among the listed phases, one from Alexandria.", "No lower state came from starting with parallel or opposed spins."]}, "run_times": {"relaxation_and_ground_state": ["The learned potential PET-OMat, first guess at the structure, which DFT may not use (14 atoms): 5 s on 4 vCPUs (AMD EPYC).", "r²SCAN single point, 12 runs (14 atoms): from 10 s (160 k-points, light settings) to 51 s (135 k-points, spin-polarised, light settings) on 4 vCPUs, summing to 4.4 min.", "r²SCAN single point, 4 runs (28 atoms, spin-polarised, light settings): from 14 s (80 k-points) to 41 s (96 k-points) on 16 vCPUs, summing to 1.8 min.", "r²SCAN relaxation, 3 runs (14 atoms): from 8 s (81 k-points, 4 steps) to 79 s (375 k-points, 5 steps) on 4 vCPUs, summing to 2.2 min.", "r²SCAN single point with band energies (14 atoms, 192 k-points, bands at 204 k-points): 50 s on 4 vCPUs (Intel Xeon 6975P-C).", "Together these used 59 vCPU-minutes."]}}